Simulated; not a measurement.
{"material": "amorphous Si₂₁Se₅₂Te₂₇", "nominal_atomic_percent": {"Se": 52.0, "Si": 21.0, "Te": 27.0}, "how_its_cells_were_made": "A learned potential (a NEP) cooled 6 melts of about 100 atoms (starting temperature 1200 K) at 0.7 K/ps, under 0.3 GPa, and another, PET-MAD, annealed them. VASP, in r²SCAN+rVV10 without spin, then relaxed each glass's atoms and volume at 0 K. The melts were cooled under a load, which was chosen to bring six trial glasses near their measured densities. So fast a quench leaves more disorder than a real glass has, and the composition may really crystallise or unmix.", "cell": "Number 5 of 6. One cell's values scatter about the glass's.", "atoms_in_the_cell": {"Se": 52, "Si": 21, "Te": 27}, "structure": {"method": "A learned potential's quench, last relaxed in r²SCAN+rVV10 by our DFT code.", "cubic_cell_side_angstrom": 14.799, "positions_angstrom": {"Se": [[8.24, 4.59, 12.61], [10.63, 1.36, 12.34], [6.1, 10.85, 7.44], [6.19, 1.22, 4.08], [4.11, 4.64, 2.82], [7.02, 13.64, 9.81], [12.81, 0.98, 6.51], [12.58, 2.9, 9.85], [9.66, 0.92, 8.49], [8.58, 12.36, 1.82], [6.5, 1.89, 7.89], [7.56, 8.23, 5.23], [13.66, 10.17, 3.02], [9.71, 2.59, 5.16], [9.63, 11.38, 8.22], [6.16, 10.38, 11.57], [7.47, 7.57, 9.68], [10.8, 6.94, 11.01], [3.62, 8.86, 14.34], [1.08, 11.37, 13.72], [10.25, 10.47, 4.68], [8.74, 0.98, 1.18], [13.17, 8.21, 6.16], [11.31, 13.31, 14.64], [12.49, 4.61, 13.23], [7.81, 13.42, 13.18], [4.3, 8.56, 3.32], [3.03, 11.23, 9.53], [4.65, 5.74, 0.79], [1.25, 6.92, 1.64], [1.55, 2.72, 1.8], [14.43, 1.73, 12.99], [12.81, 3.45, 3.75], [7.97, 13.8, 6.12], [4.74, 12.21, 0.52], [6.57, 4.55, 5.64], [14.51, 14.12, 1.3], [4.18, 14.12, 6.77], [10.5, 2.57, 1.25], [3.88, 1.75, 10.7], [13.16, 9.56, 11.53], [9.58, 10.1, 13.65], [10.82, 6.86, 3.69], [7.76, 4.17, 2.35], [3.04, 14.57, 3.19], [5.55, 11.95, 3.99], [10.42, 6.27, 7.51], [11.41, 14.52, 3.47], [2.59, 0.06, 14.19], [13.25, 11.71, 6.44], [2.06, 11.02, 2.44], [14.3, 14.25, 12.28]], "Si": [[12.53, 2.6, 12.14], [12.47, 10.01, 4.96], [1.67, 0.45, 1.45], [7.66, 12.46, 7.96], [9.29, 8.57, 3.76], [3.83, 12.47, 2.6], [11.06, 2.01, 3.38], [2.88, 10.88, 0.31], [10.12, 14.02, 1.65], [7.67, 12.08, 11.33], [4.64, 11.98, 6.1], [9.29, 12.17, 14.42], [6.16, 0.39, 6.23], [0.11, 0.13, 6.66], [7.63, 3.01, 4.31], [3.38, 7.56, 1.44], [6.42, 7.64, 3.32], [6.18, 5.33, 3.51], [9.26, 6.3, 9.45], [0.7, 13.59, 14.11], [10.49, 2.09, 10.19]], "Te": [[3.66, 7.66, 9.38], [0.27, 12.94, 5.08], [0.01, 3.86, 6.76], [5.52, 5.71, 9.17], [1.16, 3.72, 9.24], [9.83, 10.84, 10.9], [3.97, 8.23, 6.65], [0.87, 14.76, 9.06], [8.48, 3.85, 10.16], [6.66, 2.78, 13.43], [1.81, 6.13, 6.09], [0.02, 8.15, 12.86], [7.96, 8.6, 1.6], [13.93, 3.38, 1.45], [14.46, 5.69, 11.79], [11.71, 7.15, 1.29], [11.88, 9.86, 1.11], [0.39, 7.42, 4.13], [4.0, 2.92, 8.41], [0.67, 12.09, 9.76], [13.55, 9.19, 8.93], [4.19, 3.46, 12.55], [4.1, 11.79, 11.86], [1.46, 1.9, 5.46], [2.48, 10.57, 6.23], [11.4, 13.91, 7.69], [12.52, 6.52, 9.16]]}}, "density": {"method": "The volume that VASP's r²SCAN+rVV10 gave after the learned potential's quench.", "known_error": "It was about 4% under the measured density in 32 chalcogenide glasses and films.", "g_per_cm3": 4.17}, "thermal_conductivity": {"method": "Calculated by the harmonic theory of Allen and Feldman, in r²SCAN+rVV10 without spin, by our plane-wave PAW DFT code. That relaxed the cell's atoms again at its volume, to 0.003 eV/Å, and found its force constants by perturbation theory, at 300 eV and Γ. They were interpolated to 4×4×4 wavevectors, with the long-ranged forces of the Born charges. A mode's diffusivity sums its couplings to the others by the heat flux, and we gave that sum's delta function a Gaussian's standard deviation of 0.39 meV, which is four spacings of the lower half of the modes. The modes have Bose–Einstein statistics, and the structure is frozen at every temperature. Anharmonicity, the long free paths of sound waves, any electrons' heat and a film's interfaces are left out.", "known_error": "It usually reads low, and it failed its check on changes. For about 35 chalcogenide glasses and films at room temperature, it gave a median of about 0.75 of the measured value, and 0.6 to 1.15 for eight in ten. Most bulk selenides read about 0.7, as did Ge₂Sb₂Te₅, the best-measured film, while one laboratory's films and two Te-rich glasses mostly read high. It followed the changes among bulk Ge–Ga–Se glasses, but among like tellurides it did worse than assuming none. Other temperatures are unchecked, and many such glasses soften or crystallise below 600 K.", "at_300_k_w_per_m_k": 0.136, "along_x_y_and_z_at_300_k_w_per_m_k": [0.146, 0.134, 0.13], "by_temperature_w_per_m_k": {"100 K": 0.12, "150 K": 0.128, "200 K": 0.132, "250 K": 0.135, "300 K": 0.136, "400 K": 0.138, "500 K": 0.139, "600 K": 0.14}}, "dielectric_response": {"method": "Perturbation theory in r²SCAN+rVV10 by our DFT code, on one shifted k-point, with the ions' part from the harmonic modes at Γ. One soft mode can dominate that part in a cell.", "known_error": "These weren't checked against measurements, and defect levels in a quenched cell's gap can inflate them. In 99 chalcogenide cells the electronic constant was a median 6% above that of a method in VASP, and the static one 9%.", "electronic_dielectric_constant": 7.6, "static_dielectric_constant": 13.6, "mean_born_charges_e": {"Se": -1.27, "Si": 2.36, "Te": 0.61}}, "run_times": ["r²SCAN+rVV10 relaxation, perturbation theory with a field and Allen–Feldman sums in our DFT code (100 atoms): 1,158 s on 16 vCPUs (AMD EPYC)."]}